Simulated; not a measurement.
{"formula": "YNi2Zn10", "space_group": "Fmmm", "property": "optical response and colour of a metal", "method": {"name": "r²SCAN", "program": "dft", "known_error": "In our tests on 21 metals, its reflectance near 633 nm missed the measured one by 4 percentage points in the median, but by 19 to 28 in copper, TiN and AuAl₂, and in an earlier test by 38 in VN."}, "notes": ["The spectrum is that of independent particles, without local fields or spin–orbit coupling. The free electrons' damping isn't calculated, but taken as 0.1 eV. The transitions between bands are smeared by 0.1 eV, and their lifetimes, which would smooth peaks and dips, are left out.", "A reflectance is a flat surface's at normal incidence, and the colour is that of its mirror reflection in daylight. They and ε are means over polarisations. The film is free-standing and has that mean ε, and the sunlight is AM1.5G. The sphere is far smaller than the wavelength, and a value for a range is a mean over photon energy.", "The lowest plasmon is taken as the first energy at which ε₁ rises through zero with an ε₂ under 2, or under 5 if that zero is sharp. The strongest peak of energy loss can lie far higher. Over 8 eV ε₁ often grazes zero, so the plasmon can be many eV wide, and another zero could have counted. Its energy hasn't been tested against measurement."], "values": {"unscreened_plasma_energy_of_free_electrons_eV": 4.54, "least_unscreened_plasma_energy_over_polarisations_eV": 4.43, "polarisation_of_plasmon_and_onset": "none, as they are those of the mean ε", "lowest_plasmon_eV": 12.8, "interband_onset_eV": null, "reflectance_percent": {"450 nm": 58, "550 nm": 61, "633 nm": 63, "650 nm": 63}, "permittivity_at_633_nm": {"ε1": -7.1, "ε2": 22}, "interband_ε2": {"0.5 eV": 138, "0.75 eV": 68, "1 eV": 35, "1.25 eV": 26, "1.5 eV": 21, "2 eV": 21, "3 eV": 16, "5 eV": 7.3}, "plasmonic_quality_−ε1/ε2_at_633_nm": 0.33, "colour_CIELAB": {"L*": 82, "a*": 1, "b*": 3, "C*": 3}, "sunlight_absorbed_by_an_opaque_piece_percent": 32, "daylight_through_a_10_nm_film_percent": 22, "width_of_hyperbolic_range_eV": 0.0, "absorption_of_a_small_sphere_in_water_um2_per_um3": {"400 to 700 nm": 15, "700 to 1350 nm": 4.4}, "mean_interband_ε2_from_800_to_2500_nm": 50}, "structure": {"cell": {"a": 4.97, "b": 12.304, "c": 12.285}, "sites": [["Y", "4a", 0, 0, 0], ["Ni", "8e", 0.25, 0.25, 0], ["Zn", "8d", 0.25, 0, 0.25], ["Zn", "16m", 0, 0.1133, 0.3941], ["Zn", "16m", 0, 0.181, 0.1671]], "relaxed_in": "r²SCAN", "starting_structure": "a calculated one from the Alexandria database"}, "ground_state": {"method": "r²SCAN", "program": "dft", "energy_above_hull_meV_per_atom": 43, "magnetic_order": "none"}, "notes_on_the_results": {"notes": ["The free electrons' plasma energy is 4.54 eV (4.6 along a, 4.6 along b and 4.4 along c). With the transitions between bands, the lowest plasmon lies at 12.80 eV, where the mean ε₁ rises through zero and ε₂, with the free electrons' part, is 0.89.", "The mean ε₂ of the transitions between bands is already over 1 at 0.3 eV, the lowest energy that is looked at, so no onset is given. A clear window, in which it stays under 1 just above the plasmon, is looked for only where the plasmon lies under 5 eV.", "The absorption of a small sphere of it in water has no strong, clear peak between 0.5 and 5 eV, but rises to 67 μm² per μm³ by 5 eV. The sphere's plasmon needs ε₁ near −3.5 and a small ε₂."]}, "run_times": {"this_property": ["r²SCAN single point with independent-particle optics (13 atoms, 375 k-points, 160 bands, k·p interpolation between the k-points): 3.0 min on 4 vCPUs (AMD EPYC)."]}}